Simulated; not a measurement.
{"formula": "Sc2PdZn", "space_group": "P4/mmm", "property": "orbital make-up of the electronic states", "method": {"name": "r²SCAN, with Löwdin's projections of the states", "program": "our DFT code", "known_error": "In our tests on 61 crystals, our DFT code and VASP agreed within 0.05 eV on a centre and 1 point on a share nine times in ten, but another choice of orbitals often changes a share by 10 to 60% of itself, and typically moves a centre by 0.1 eV, or by 0.3 for an early metal's d and 0.7 for a metal's p."}, "notes": ["Our DFT code projects the states on free atoms' orbitals, made orthogonal by Löwdin's method, and our own script averages over energy, so counts and shares are approximate.", "A shell's centre is the mean energy of the middle 80% of its filled states, over all its element's atoms, and its marks are the means around their 10% and 90% points. Its count includes its share of the bonds, so a formally empty shell has one too.", "In our tests against measurement (in arXiv:1505.05245 and arXiv:2007.11150), r²SCAN put the d states of Zn and Cd 1.6 to 3.2 eV too high.", "Energies are from the Fermi level, and states are counted down to −12 eV, or −17 for Sc 3d and Zn 3d. A shell may have gaps between its marks, so its centre is a mean and needn't be a level. Weight in a distant band can pull a mark far out, and the centre too.", "Densities of states are of both spins, and are converged to about 5%, except beside narrow peaks and in dips. Those at the Fermi level are averaged over about 0.1 eV, so beside a steep edge they take in its tail.", "The rest of the states lies in shells that aren't named, such as most elements' outer s, or in no orbital, as between the atoms. Most metals' empty p shells aren't projected on, so their neighbours' counts and shares take in part of that weight.", "The d shell of Sc is wide enough to take in part of the neighbours' states, so its weight in the filled states and at the Fermi level can be too high."], "caution": "The crystal's structure or ground state is in some doubt; see the notes after the results.", "structure": {"cell": {"a": 3.318, "c": 6.595}, "sites": [["Sc", "2g", 0, 0, 0.246], ["Pd", "1c", 0.5, 0.5, 0], ["Zn", "1d", 0.5, 0.5, 0.5]], "relaxed_in": "r²SCAN", "starting_structure": "a calculated one from the Open Quantum Materials Database"}, "values": {"filled_shells": {"Sc 3d": {"electrons_per_atom": 1.9, "centre_eV": -1.92, "lower_mark_eV": -4.5, "upper_mark_eV": -0.2}, "Pd 4d": {"electrons_per_atom": 9.3, "centre_eV": -3.65, "lower_mark_eV": -4.4, "upper_mark_eV": -2.6}, "Zn 3d": {"electrons_per_atom": 9.9, "centre_eV": -7.26, "lower_mark_eV": -7.4, "upper_mark_eV": -7.1}}, "states_at_the_fermi_level_per_eV_per_atom": 0.61, "mean_states_per_eV_per_atom_in_ranges_from_the_fermi_level": {"−1.5 to 0 eV": 0.61, "−0.3 to 0 eV": 0.64, "0 to 0.3 eV": 0.63, "0 to 1.5 eV": 0.94}, "shares_at_the_fermi_level_percent": {"Sc 3d": 65, "Pd 4d": 7, "Zn 3d": 1, "the rest": 28}, "states_at_the_fermi_level_per_eV_per_atom_of_its_element": {"Sc 3d": 0.79, "Pd 4d": 0.17, "Zn 3d": 0.016}}, "ground_state": {"method": "r²SCAN", "program": "our DFT code", "energy_above_hull_meV_per_atom": 0, "magnetic_order": "none"}, "notes_on_the_results": {"notes": ["Within 1.5 eV of the Fermi level the density of states, per eV and atom and averaged over about 0.1 eV, is highest (1.44) at +0.85 eV. Within 1.5 eV of the Fermi level it is lowest (0.49) at −0.90 eV.", "The remaining notes are on the crystal's structure and ground state.", "Learned potentials relaxed some other structures of this formula and put them higher, and DFT didn't calculate them, so one may still be lower."]}, "run_times": {"this_property": ["Our DFT code, r²SCAN single point with density of states (4 atoms, 726 k-points, 4,000-point k-mesh for the density of states): 25 s on 4 vCPUs (AMD EPYC)."]}}